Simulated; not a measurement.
{"formula": "SrNiTiS3", "space_group": "P2_1/m", "property": "refractive index and optical absorption", "method": {"name": "r²SCAN by independent particles, moved to HSE06's gap, without excitons, local fields, phonons or spin–orbit coupling", "program": "dft", "known_error": "Our tests don't cover a spectrum that fails its checks."}, "notes": ["HSE06 can open a false gap in a magnetic chalcogenide, pnictide or intermetallic compound of V, Cr, Fe, Co or Ni that is really a metal, or make a real gap far too wide: in one of our tests three times the measured one.", "The remaining notes are on the crystal's structure and ground state.", "r²SCAN's large moments can open a gap in a chalcogenide or pnictide of Fe, Co or Ni that is really a metal, as FeSe is, though a real gap may also be over twice as wide.", "r²SCAN can choose the wrong magnetic order, or give one to a crystal that really has none."], "caution": "Some of these results are doubtful; see the notes after them.", "structure": {"cell": {"a": 7.673, "b": 3.665, "c": 8.507, "beta": 108.41}, "sites": [["Sr", "2e", 0.2194, 0.25, 0.2523], ["Ni", "2e", 0.0941, 0.25, 0.6012], ["Ti", "2e", 0.6943, 0.25, 0.1725], ["S", "2e", 0.1047, 0.25, 0.8645], ["S", "2e", 0.5429, 0.25, 0.8551], ["S", "2e", 0.7714, 0.25, 0.4632]], "relaxed_in": "r²SCAN", "starting_structure": "a calculated one from the Alexandria database"}, "values": {"refractive_index_at_589_nm": null, "onset_of_direct_absorption_at_1_per_μm_eV": null}, "ground_state": {"method": "r²SCAN", "program": "dft", "energy_above_hull_meV_per_atom": 22, "magnetic_order": "antiferromagnetic"}, "notes_on_the_results": {"notes": ["The unshifted direct gap is under 0.15 eV. The dipoles grow as one over that gap, and a shift doesn't shrink them, so the absorption near the edge can be far too high. So none of the figures in these notes is given as a value.", "Optical spectrum by independent particles, in the DFT code with r²SCAN, without excitons, local fields, phonons or spin–orbit coupling. Every transition is moved up by 1.05 eV, which makes the least direct gap 1.15 eV, as in HSE06. The band gap in HSE06 is 1.03 eV, and without phonons nothing is absorbed between the two.", "The transition across r²SCAN's least direct gap is weak: its Kane energy 2|p|²/m is 0.01 eV, as a mean over polarisations. The first one at that point whose mean Kane energy is 1 eV or more lies 2.62 eV higher.", "Averaged over polarisations, absorption reaches 1 per μm (10⁴ cm⁻¹) at 1.15 eV, which is 0.11 eV above the band gap of 1.03 eV, and 10 per μm at 1.30 eV. At 589 nm (2.10 eV) it is 18 per μm.", "Some polarisation reaches 1 per μm at 1.15 eV, and at 1.30 eV all of them do, a spread of 0.15 eV. The first polarisation lies along b and the last at 23° from a, 90° apart. In between, the strongest absorption falls back to 2.0 per μm, at 1.25 eV.", "Up to 8 eV, the mean ε₂, smoothed by 0.1 eV, has peaks of 21 at 1.4 eV, 8.3 at 2.8 eV and 8.0 at 6.5 eV.", "With the ions held, the mean permittivity is 12.68 in the static limit, for a long-wave index of 3.56 and a birefringence of 1.353. At 589 nm the mean refractive index is 2.78 (2.20 along b, 2.55 at 8° from a and 3.47 nearly perpendicular to the ab plane), with a birefringence of 1.262. That photon's energy lies above the direct gap, so the index there is the real part of a complex one, and can change fast with the wavelength. The mean index rises by 0.4197 from 656 to 486 nm, for an Abbe number of 4.3, which doesn't count, since the crystal absorbs at or near those wavelengths.", "Sunlight (AM1.5G) offers 46.4 mA/cm² above the band gap of 1.03 eV, of which a film 500 nm thick on a mirror, with no reflection at its front, absorbs 41.7 by direct transitions. With only the radiative loss of a perfect absorber with that gap, the film's efficiency would be 28.5%.", "The shift exceeds the gap that it corrects, so the strength of the absorption near the edge is uncertain. In a magnet one shift for all transitions is crude, and those within an ion's own shell, which colour many such crystals, are missing.", "The remaining notes are on the crystal's structure and ground state.", "DFT often gives a metal weak moments that the real one lacks, so this one's may not be real."]}, "run_times": {"this_property": ["HSE06 single point with band energies, 2 runs (24 atoms, 18 k-points, bands at 7 k-points, spin-polarised): 78 s to 1.9 min each on 16 vCPUs (AMD EPYC).", "PBEsol+U single point, 2 runs (24 atoms, 8 k-points, spin-polarised): 17 to 18 s each on 4 vCPUs (AMD EPYC).", "PBEsol+U search for the lowest filling of the orbitals (24 atoms, 8 k-points, spin-polarised, light settings): 5.1 min on 4 vCPUs (AMD EPYC).", "r²SCAN single point with independent-particle optics (24 atoms, 210 k-points, 105-point k-mesh for the optics, 265 bands, k·p interpolation between the k-points, spin-polarised): 3.4 min on 16 vCPUs (AMD EPYC).", "r²SCAN single point with independent-particle optics (24 atoms, 210 k-points, 1 k-point for the optics, 89 empty bands, spin-polarised): 80 s on 16 vCPUs (AMD EPYC).", "Together these used 2.5 vCPU-hours."]}}